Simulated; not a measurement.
{"formula": "Y2NiCu2", "space_group": "C2/m", "property": "Bader charges", "method": {"name": "r²SCAN, with Bader's analysis of the density", "program": "our DFT code", "known_error": "In our tests on over 100 crystals, our DFT code's and VASP's mean charges of an element differed by 0.01 e in the median, and by about 0.3 e at most, in perchlorates, where our DFT code's match a calculation with all the electrons."}, "notes": ["Sites are numbered by element in the order of the structure's list, and are given only where an element's atoms differ by 0.05 e or more.", "A Bader charge is not an oxidation state: in a salt it's usually smaller, and in an alloy it also counts how the atoms share the space.", "Our own script averages the atoms' charges, and gives any maximum of the density on a bond between two like atoms of a non-metal or metalloid to those atoms.", "Electrons between the atoms, as in an electride, count as an atom's unless the density has a maximum there."], "structure": {"cell": {"a": 10.053, "b": 3.933, "c": 10.734, "beta": 116.25}, "sites": [["Y", "4i", 0.0347, 0, 0.3496], ["Y", "4i", 0.1996, 0, 0.1205], ["Ni", "4i", 0.2763, 0, 0.6733], ["Cu", "4i", 0.3621, 0, 0.4318], ["Cu", "4i", 0.4873, 0, 0.1128]], "relaxed_in": "r²SCAN", "starting_structure": "a calculated one from the Alexandria database"}, "values": {"mean_charges_e": {"Y": 1.58, "Ni": -1.04, "Cu": -1.06}, "charges_of_unlike_sites_e": {"Y1": 1.62, "Y2": 1.53, "Cu1": -0.79, "Cu2": -1.32}, "mean_basin_volumes_Å3": {"Y": 16.6, "Ni": 19.2, "Cu": 21.4}}, "ground_state": {"method": "r²SCAN", "program": "our DFT code", "energy_above_hull_meV_per_atom": 18, "magnetic_order": "none"}, "run_times": {"this_property": ["Our DFT code, r²SCAN single point with Bader charges (10 atoms, 540 k-points): 26 s on 16 vCPUs (Intel Xeon)."]}}